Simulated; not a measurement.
{"material": "amorphous Fe₅₅B₂₅Al₂₀", "nominal_atomic_percent": {"Al": 20.0, "B": 25.0, "Fe": 55.0}, "how_its_cells_were_made": "The learned potential PET-OMat-S 1.0 cooled 4 melts of about 100 atoms (starting temperature 2500 to 2600 K) at 67 to 71 K/ps, with its pressure corrected to DFT's, to 45% of their starting temperature, and then to 300 K in a few ps. VASP, in r²SCAN at one k-point, with collinear spin from a ferromagnetic start, then relaxed each glass's atoms and volume at 0 K. So fast a quench leaves more disorder than a real glass has, and the composition may really crystallise or unmix.", "cell": "Number 4 of 4. One cell's values scatter about the glass's.", "atoms_in_the_cell": {"Al": 20, "B": 26, "Fe": 56}, "structure": {"method": "A learned potential's quench, relaxed in r²SCAN by VASP.", "cubic_cell_side_angstrom": 10.244, "positions_angstrom": {"Al": [[6.7, 1.74, 5.18], [6.98, 3.92, 6.7], [3.9, 7.71, 2.18], [7.43, 3.16, 9.14], [1.31, 8.25, 8.68], [4.6, 3.53, 5.6], [4.49, 0.1, 8.66], [4.24, 0.74, 6.06], [4.7, 4.45, 8.42], [2.78, 3.37, 3.02], [5.69, 8.22, 0.14], [6.96, 4.13, 3.85], [7.83, 9.58, 0.99], [9.44, 4.43, 7.8], [9.92, 8.06, 0.47], [2.66, 7.15, 4.74], [0.79, 6.59, 6.66], [0.91, 1.9, 1.08], [1.43, 0.72, 3.68], [1.32, 8.0, 2.52]], "B": [[6.63, 1.94, 0.83], [5.91, 8.63, 8.07], [8.51, 0.18, 7.78], [3.65, 1.83, 1.51], [4.06, 4.9, 1.91], [7.95, 5.75, 2.29], [8.69, 5.17, 9.92], [8.68, 7.02, 7.29], [2.16, 1.08, 6.73], [0.06, 4.46, 5.73], [7.7, 1.68, 7.32], [9.06, 5.15, 3.53], [2.77, 4.0, 6.75], [9.64, 10.02, 3.91], [1.36, 9.87, 0.22], [7.94, 9.81, 3.39], [7.43, 2.66, 2.21], [5.1, 4.47, 0.56], [7.42, 8.43, 4.41], [8.93, 7.6, 5.46], [3.07, 6.7, 8.73], [4.84, 9.66, 2.87], [0.59, 4.74, 3.13], [1.09, 4.3, 1.5], [5.97, 5.82, 10.05], [1.49, 2.58, 9.15]], "Fe": [[1.85, 4.87, 8.41], [9.72, 8.82, 7.19], [2.28, 5.71, 2.47], [8.81, 1.6, 3.51], [4.19, 1.32, 3.52], [3.23, 2.41, 7.97], [5.09, 0.31, 0.97], [5.92, 9.8, 4.67], [3.98, 6.19, 0.27], [9.53, 1.95, 8.51], [2.14, 9.26, 6.43], [0.17, 6.38, 4.29], [2.78, 10.06, 1.82], [2.84, 1.15, 10.06], [2.54, 2.3, 5.23], [8.56, 5.51, 5.83], [6.47, 8.47, 2.52], [8.38, 9.97, 5.56], [6.54, 0.89, 2.71], [6.44, 10.21, 7.04], [3.41, 5.99, 6.78], [2.02, 4.79, 5.02], [5.87, 6.07, 2.04], [7.84, 8.47, 8.78], [8.97, 2.72, 5.89], [9.85, 5.87, 1.5], [10.19, 10.05, 1.91], [2.85, 3.7, 0.4], [1.0, 2.91, 7.03], [1.61, 6.29, 0.12], [4.99, 2.44, 9.95], [4.42, 5.36, 3.9], [4.49, 8.42, 6.53], [5.12, 6.89, 8.41], [1.32, 0.51, 8.41], [5.71, 5.89, 6.08], [0.5, 8.66, 4.86], [3.33, 9.43, 4.27], [9.01, 8.0, 2.86], [0.08, 3.88, 10.01], [7.33, 5.81, 8.4], [9.6, 10.12, 9.58], [0.27, 0.79, 5.91], [8.68, 1.75, 0.72], [7.45, 6.48, 4.09], [6.99, 7.84, 6.38], [5.63, 2.16, 7.64], [0.44, 3.01, 4.3], [5.24, 3.12, 2.11], [5.22, 7.58, 4.32], [7.24, 4.31, 0.9], [9.8, 6.5, 8.94], [9.28, 3.61, 2.24], [7.04, 0.7, 9.3], [3.21, 8.59, 10.04], [7.74, 6.86, 0.55]]}}, "density": {"method": "The volume that VASP's r²SCAN gave after the learned potential's quench.", "known_error": "Against 31 measured amorphous metals it was 3% high on average, and its root-mean-square error in a change was 9%.", "g_per_cm3": 6.1}}